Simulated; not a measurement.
{"formula": "Ti3Pd4Sb4", "space_group": "I-42m", "property": "electric field gradients and quadrupole couplings", "method": {"name": "r²SCAN", "program": "dft", "known_error": "In our tests on 74 crystals, 83 quadrupole couplings of various elements lay typically 10% from the measured ones, and within 25% four times in five, though small ones can be far off."}, "notes": ["The gradients are for atoms at rest. Vzz is the tensor's principal value of largest size. A coupling is the size of eQVzz/h, for the isotope's tabulated quadrupole moment Q (Stone, IAEA, INDC(NDS)-0833, 2021). A site's number counts its element's sites in the structure's order.", "Spin–orbit coupling is left out, which can move the gradients at and beside Sb. In our tests it moved some heavy elements' by next to nothing, and Bi's in Bi₂Se₃ by over half."], "caution": "The crystal's structure or ground state is in some doubt; see the notes after the results.", "values": {"sites": {"Ti1": {"Vzz_1e21_V_per_m2": -1.04, "asymmetry": 0.0, "isotope": "49Ti", "quadrupole_coupling_size_MHz": 6.23, "highest_NQR_line_MHz": 1.33}, "Ti2": {"Vzz_1e21_V_per_m2": -0.073, "asymmetry": 0.0, "isotope": "49Ti", "quadrupole_coupling_size_MHz": 0.438, "highest_NQR_line_MHz": 0.094}, "Pd": {"Vzz_1e21_V_per_m2": null}, "Sb1": {"Vzz_1e21_V_per_m2": 4.11, "asymmetry": 0.21, "Vzz_axis": "at right angles to c", "isotope": "121Sb", "quadrupole_coupling_size_MHz": 54.0, "highest_NQR_line_MHz": 16.1}, "Sb2": {"Vzz_1e21_V_per_m2": -7.02, "asymmetry": 0.06, "Vzz_axis": "at right angles to c", "isotope": "121Sb", "quadrupole_coupling_size_MHz": 92.1, "highest_NQR_line_MHz": 27.6}}}, "structure": {"cell": {"a": 6.179, "c": 12.173}, "sites": [["Ti", "2a", 0, 0, 0], ["Ti", "4d", 0, 0.5, 0.25], ["Pd", "8i", 0.2358, 0.2358, 0.1293], ["Sb", "4c", 0, 0.5, 0], ["Sb", "4e", 0, 0, 0.2635]], "relaxed_in": "r²SCAN", "starting_structure": "a calculated one from the Open Quantum Materials Database"}, "ground_state": {"method": "r²SCAN", "program": "dft", "energy_above_hull_meV_per_atom": 0, "magnetic_order": "none"}, "notes_on_the_results": {"notes": ["In 10²¹ V/m², Vzz comes out as −2.52 (asymmetry 0.36) at Pd. That isn't given as a value, since it's what is left of large parts that cancel, on which our codes have disagreed.", "By Löwdin's projections, Sb1's p orbital along the axis of Vzz holds 1.23 electrons, and the two across it 1.28 each on average; Sb2's p orbital along the axis of Vzz holds 1.30 electrons, and the two across it 1.22 each on average. These counts move charge from anions to cations, so they compare only between sites with like neighbours, and to about 0.03 electron. In our tests an imbalance of under 0.2 electron followed the gradient poorly.", "The remaining notes are on the crystal's structure and ground state.", "Without spin–orbit coupling, a narrow gap in r²SCAN of a compound of Sb, Te, Hg or Tl can be too wide as well as too narrow."]}, "run_times": {"this_property": ["r²SCAN single point with electric field gradients (11 atoms, 200 k-points): 24 s on 4 vCPUs (AMD EPYC).", "r²SCAN single point (11 atoms, 200 k-points): 35 s on 4 vCPUs (AMD EPYC).", "Together these used 3.9 vCPU-minutes."]}}